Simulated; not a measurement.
{"formula": "ZrTe5", "space_group": "Cmcm", "property": "lattice thermal conductivity", "of": {"temperature_K": 300}, "method": {"name": "the phonons' Boltzmann equation with three-phonon, four-phonon and isotope scattering but none by electrons, and wave-like tunnelling between branches, on forces from r²SCAN+rVV10", "program": "The DFT code, phono3py 4.13 and FourPhonon 1.3, with our own scripts for the force constants", "known_error": "In our test of r²SCAN+rVV10 near 300 K on 14 crystals of layers or chains, and none of molecules, it was typically a factor of 1.4 from the measured value, and mostly too high. None of those was a metal or a magnet, or held hydrogen."}, "notes": ["The conductivity is a mean over directions, for the perfect lattice as it is at 0 K, whether or not that survives to this temperature.", "The force constants were fitted to the forces in 118 randomly displaced supercells, without the long-range forces of Born charges, which need a gap.", "Across weak bonds the value is the least sure: in three layered crystals, other random supercells moved it by 11 to 24%, and the ratio of the best direction to the worst by up to 37%.", "The strongest bonds set the cubic forces' share, which says little of a loosely held atom.", "The carriers' medians are weighted by the heat that each mode carries, and that of the free path needn't be the product of the other two. These medians follow whichever modes still carry the heat, so more scattering can raise them.", "The carriers' speed along a direction is only its part that way, and the figures that name no direction are of the mean.", "Branches are counted from the lowest at each wavevector.", "The phonons' mesh has 750 wavevectors, and a listed mode's share of the heat is that of all its equivalent wavevectors together. The modes nearest Γ also stand for the longer waves that the mesh misses, so their shares, and those of the lowest frequencies, depend on the mesh.", "Tunnelling between branches is in the conductivity, and is left out of the shares of the heat and of the medians.", "The grains' walls are taken to scatter every phonon. The values by axis within one grain have the bulk crystal's tunnelling.", "An element's sites are numbered in the order in which the structure lists them.", "The heat capacity and the diffusivity too are the vibrations' alone.", "The supercells' electrons are smeared by 0.2 eV, which weakens any anomaly that comes from the Fermi surface.", "Wavevectors q are in the reciprocal axes of the conventional cell. After ≡ comes the shortest equivalent one.", "The values leave out spin–orbit coupling."], "caution": "Some of these results are doubtful; see the notes after them.", "structure": {"cell": {"a": 4.022, "b": 14.792, "c": 13.675}, "sites": [["Zr", "4c", 0, 0.1821, 0.25], ["Te", "4c", 0, 0.8324, 0.25], ["Te", "8f", 0, 0.2888, 0.0656], ["Te", "8f", 0, 0.4319, 0.6493]], "relaxed_in": "r²SCAN+rVV10", "starting_structure": "a calculated one from the Materials Project"}, "values": {"conductivity_W_per_m_K": 2.1, "conductivity_by_axis_W_per_m_K": {"a": 3.8, "b": 0.7, "c": 1.9}, "isotopically_pure_conductivity_W_per_m_K": 2.1, "conductivity_in_100_nm_grains_W_per_m_K": 1.6, "conductivity_by_axis_within_one_100_nm_grain_W_per_m_K": {"a": 3.0, "b": 0.38, "c": 1.5}, "frequency_below_which_heat_is_carried_in_100_nm_grains_cm-1": {"50%": 43, "90%": 105}, "percent_of_heat_by_the_lowest_three_branches_in_100_nm_grains": 39, "lattice_thermal_diffusivity_mm2_per_s": 1.8, "isochoric_heat_capacity_MJ_per_m3_K": 1.19, "heat_carriers": {"median_free_path_nm": 19, "median_speed_km_per_s": 1.6, "median_lifetime_ps": 12, "percent_of_heat_capacity_that_carries_half_the_heat": 3.3}, "heat_carriers_along_the_best_direction": {"median_speed_km_per_s": 1.4, "median_lifetime_ps": 8.9, "percent_of_heat_capacity_that_carries_half_the_heat": 3.2}, "heat_carriers_along_the_worst_direction": {"median_speed_km_per_s": 1.4, "median_lifetime_ps": 68, "percent_of_heat_capacity_that_carries_half_the_heat": 0.1}, "frequency_below_which_heat_is_carried_cm-1": {"50%": 35, "90%": 94}, "percent_of_heat_by_frequency_cm-1": {"0 to 20": 26, "20 to 40": 31, "40 to 60": 18, "60 to 80": 12, "80 to 100": 4, "100 to 120": 3, "120 to 140": 3, "over 140": 3}, "percent_of_heat_by_branch": {"1": 19, "2": 16, "3": 13, "4": 10, "5": 7, "6": 2, "7 to 36": 33}, "modes_that_carry_the_most_heat": [{"branch": 3, "at": "q = (1/15, 0, 0)", "equivalent_wavevectors": 2, "frequency_cm-1": 20, "speed_km_per_s": 3.4, "lifetime_ps": 51, "percent_of_heat": 1.8}, {"branch": 1, "at": "q = (1/15, 1/5, 1/5)", "equivalent_wavevectors": 8, "frequency_cm-1": 11, "speed_km_per_s": 1.7, "lifetime_ps": 73, "percent_of_heat": 1.7}, {"branch": 3, "at": "q = (1/15, 1/5, 0)", "equivalent_wavevectors": 4, "frequency_cm-1": 20, "speed_km_per_s": 3.3, "lifetime_ps": 33, "percent_of_heat": 1.6}, {"branch": 2, "at": "q = (1/15, 1/5, 0)", "equivalent_wavevectors": 4, "frequency_cm-1": 11, "speed_km_per_s": 1.8, "lifetime_ps": 95, "percent_of_heat": 1.4}, {"branch": 4, "at": "q = (1/15, 1/5, 1/5)", "equivalent_wavevectors": 8, "frequency_cm-1": 26, "speed_km_per_s": 2.9, "lifetime_ps": 19, "percent_of_heat": 1.3}, {"branch": 1, "at": "q = (0, 1/5, 1/5)", "equivalent_wavevectors": 4, "frequency_cm-1": 10, "speed_km_per_s": 2.0, "lifetime_ps": 69, "percent_of_heat": 1.1}, {"branch": 3, "at": "q = (0, 1/5, 0)", "equivalent_wavevectors": 2, "frequency_cm-1": 10, "speed_km_per_s": 2.2, "lifetime_ps": 98, "percent_of_heat": 1.0}, {"branch": 1, "at": "q = (1/15, 1/5, 0)", "equivalent_wavevectors": 4, "frequency_cm-1": 11, "speed_km_per_s": 1.8, "lifetime_ps": 59, "percent_of_heat": 0.8}], "heat_capacity_weighted_anharmonic_linewidth_percent_of_frequency": 2.1, "cubic_forces_at_classical_thermal_displacements_percent_of_harmonic": 19, "four_phonon_percent_of_heat_carrying_phonons_scattering": 11, "tunnelling_percent_of_conductivity": 4}, "measured": ["Measured: thermal conductivity 2.2 W/(m K) (polycrystal, 295 K, PPMS)."], "ground_state": {"method": "r²SCAN+rVV10", "program": "dft", "energy_above_hull_meV_per_atom": 0, "magnetic_order": "none"}, "notes_on_the_results": {"notes": ["In r²SCAN+rVV10 the crystal has no gap, or one of under 0.1 eV. Heat that electrons carry, which is most of a good metal's, is left out, and so is their scattering of phonons. In our test, InAs, InSb and black phosphorus, whose calculated gaps are under 0.1 eV, came within 13% of their measured conductivities. Cu, TiC and θ-TaN came within 15% of the lattice's part in published calculations that have that scattering, but W was 4 times as high. Al was about 2 to 3.5 times as high as published even without it. TiN, HfN, TaC and NbC, which were checked for their high values, were 4 to 9 times as high as published lattice parts.", "The conductivity would be 14% higher without four-phonon scattering, and 3% lower in the relaxation-time approximation.", "Our own correction for the longest sound waves, which phono3py's mesh samples poorly, gives 7% of the conductivity.", "Tunnelling isn't calculated again for the mean values without four-phonon scattering, with one isotope of each element and in grains, but is held at 0.08 W/(m K).", "By the fitted force constants, the lowest optical mode at Γ is 21 cm⁻¹, with 100% of its kinetic energy on Te (48% on Te2 and 36% on Te3); and the lowest mode of the waves that double the cell, at the zone-boundary point q = (1, 0, 0) ≡ (0, 1, 0), is 6 cm⁻¹, moving the atoms mostly along c, with 86% of its kinetic energy on Te (45% on Te3 and 32% on Te2) and 14% on Zr. Under 40 cm⁻¹ the fit can be off by tens of cm⁻¹, and can hide a weak instability.", "In its harmonic spectrum, by frozen waves, a mode at Γ or on the zone's boundary is too soft, beside the calculation's noise, to be sure of its frequency or that it's real.", "The remaining notes are on the crystal's structure and ground state.", "The ground state's bands, in r²SCAN+rVV10, touch or overlap only slightly, and that functional can close a real gap."]}, "run_times": {"this_property": ["Drawing of randomly displaced supercells: 1 s on 4 vCPUs (AMD EPYC).", "r²SCAN+rVV10 single point, 122 runs: from 19 s (36 atoms, 16 k-points) to 1.9 min (60 atoms, 30 k-points) on 16 vCPUs (AMD EPYC), summing to 85 min.", "phono3py and FourPhonon, phonon Boltzmann transport with three-phonon scattering and randomly sampled four-phonon processes, after a fit of force constants to given forces (12 atoms, 750 three-phonon q-points): 5.4 min on 16 vCPUs (AMD EPYC).", "Together these used 24 vCPU-hours."]}}